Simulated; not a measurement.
{"material": "amorphous Mg₀.₇Si₀.₃O₁.₃ on GaN", "family": "amorphous insulators on GaN and silicon carbide", "design": {"channel": "GaN", "host": "Mg", "guest": "Si", "share": 0.3, "nitrogen": 0}, "what": "one periodic stack of amorphous Mg₀.₇Si₀.₃O₁.₃ and GaN(0001), with two interfaces", "formula": "Ga120Mg40H18N120O83Si17", "method": "Quenched from the melt with the learned potential PET-MAD, and partly relaxed in r²SCAN with the channel's inner planes held. The barriers use this stack's line-up, HSE06 edges for the channel, and dielectric-dependent PBE0 edges for the vibrating glass. The channel is two mirrored halves, whose backs are capped with hydrogen and face each other across a gap.", "check_against_measurements": {"summary": "Barriers for holes were compared with 18 photoemission values from three groups, mostly of simple oxides on GaN. A change of insulator within one group's values was 0.63 eV off, against 1.03 eV for predicting no change, but among the metal oxides alone it was hardly better than predicting no change. Barriers for electrons failed the same check (1.6 eV off, no better than no change), and oxynitrides, the interface's own dipole and the other properties are unchecked.", "properties": {"barrier for holes": {"bar": "missed, with an error in a change of 0.63 eV, where 0.5 was allowed and predicting no change gives 1.03", "least_change_taken_as_resolved": "0.65 eV"}}, "failed": {"barrier for electrons": "an error in a change of 1.63 eV, against a bar of 0.50 and 1.60 for predicting no change"}}, "known_limit": "Against 12 measured cases on GaN and SiC, ten of this method's conduction edges were within about 0.8 eV, as often high as low. MgO's was about 3 eV too low, and that of an oxide of Al and Ti 1.5 eV too high. So a change in the barrier for electrons between insulators was no better than predicting none.", "caveats": ["By our own rule, a cell is partly crystallised if its cations' strongest Bragg peak is over half a perfect crystal's. Glassy ones have 0.15 to 0.4 of it, and some lie between.", "The hybrid's gaps of these glasses can miss those of real films by about 2 eV either way. Silica's is 9.9 eV against a measured 8.9 (Afanas'ev and Stesmans, 2000), and MgO's barriers on GaN are 2.3 eV for holes and 0.1 for electrons, against a measured 1.2 and 2.8 (Supardan and colleagues, 2019)."], "why_null": "On GaN, this method put the conduction edge about 3 eV too low for MgO, and 1.5 eV too high for an oxide of Al and Ti, so it gives no barrier for electrons for insulators like those.", "against_photoemission": "This very pair wasn't compared. In the check's MgO on GaN, the insulator's conduction edge over the channel's valence edge is 2.91 eV below one group's measured value, and the barrier for holes is 1.12 eV above one group's measured value. This design may miss by another amount.", "quench_ps": 13.8, "partly_crystallised": false, "strongest_bragg_peak_of_the_cations": 0.214, "barriers_ev": {"electrons": null, "holes": 1.478}, "r2scan_gap_at_one_k_point_ev": 1.644, "largest_force_left_ev_angstrom": 0.141, "structure_from_learned_potential": {"lattice_angstrom": [[9.567, 5.524, 0.0], [-9.567, 5.524, 0.0], [0.0, 0.0, 48.105]], "sites_fractional": [["Ga", 0.9985, 0.5036, 0.5859], ["Ga", 0.1615, 0.8355, 0.5817], ["Ga", 0.9908, 0.0035, 0.5837], ["Ga", 0.1663, 0.3396, 0.5833], ["Ga", 0.3328, 0.6716, 0.5845], ["Ga", 0.3261, 0.1702, 0.5803], ["Ga", 0.4987, 0.5037, 0.5828], ["Ga", 0.6644, 0.8361, 0.5819], ["Ga", 0.4894, 0.0014, 0.5811], ["Ga", 0.6592, 0.3311, 0.5842], ["Ga", 0.8288, 0.6658, 0.582], ["Ga", 0.8315, 0.1728, 0.5839], ["N", 0.1649, 0.6696, 0.5706], ["N", 0.3257, 0.0019, 0.5682], ["N", 0.1593, 0.1692, 0.5691], ["N", 0.3345, 0.5059, 0.5699], ["N", 0.4982, 0.8381, 0.5701], ["N", 0.4954, 0.3368, 0.5699], ["N", 0.6641, 0.6683, 0.5693], ["N", 0.826, 0.0039, 0.5693], ["N", 0.6602, 0.1661, 0.5699], ["N", 0.8287, 0.4985, 0.5708], ["N", 0.9938, 0.8349, 0.5703], ["N", 0.9989, 0.339, 0.5706], ["Ga", 0.1663, 0.6662, 0.5298], ["Ga", 0.3323, 0.9999, 0.5281], ["Ga", 0.165, 0.1671, 0.529], ["Ga", 0.3334, 0.5006, 0.5294], ["Ga", 0.4995, 0.8335, 0.5292], ["Ga", 0.5002, 0.3343, 0.5291], ["Ga", 0.6663, 0.6667, 0.5288], ["Ga", 0.8327, 0.001, 0.5292], ["Ga", 0.6666, 0.1668, 0.5294], ["Ga", 0.8332, 0.4992, 0.5298], ["Ga", 0.9992, 0.8341, 0.5293], ["Ga", 0.9999, 0.3342, 0.5299], ["N", 0.0, 0.5, 0.516], ["N", 0.1667, 0.8333, 0.516], ["N", 0.0, 0.0, 0.516], ["N", 0.1667, 0.3333, 0.516], ["N", 0.3333, 0.6667, 0.516], ["N", 0.3333, 0.1667, 0.516], ["N", 0.5, 0.5, 0.516], ["N", 0.6667, 0.8333, 0.516], ["N", 0.5, 0.0, 0.516], ["N", 0.6667, 0.3333, 0.516], ["N", 0.8333, 0.6667, 0.516], ["N", 0.8333, 0.1667, 0.516], ["Ga", 0.0, 0.5, 0.4753], ["Ga", 0.1667, 0.8333, 0.4753], ["Ga", 0.0, 0.0, 0.4753], ["Ga", 0.1667, 0.3333, 0.4753], ["Ga", 0.3333, 0.6667, 0.4753], ["Ga", 0.3333, 0.1667, 0.4753], ["Ga", 0.5, 0.5, 0.4753], ["Ga", 0.6667, 0.8333, 0.4753], ["Ga", 0.5, 0.0, 0.4753], ["Ga", 0.6667, 0.3333, 0.4753], ["Ga", 0.8333, 0.6667, 0.4753], ["Ga", 0.8333, 0.1667, 0.4753], ["N", 0.1667, 0.6667, 0.462], ["N", 0.3333, 1.0, 0.462], ["N", 0.1667, 0.1667, 0.462], ["N", 0.3333, 0.5, 0.462], ["N", 0.5, 0.8333, 0.462], ["N", 0.5, 0.3333, 0.462], ["N", 0.6667, 0.6667, 0.462], ["N", 0.8333, 1.0, 0.462], ["N", 0.6667, 0.1667, 0.462], ["N", 0.8333, 0.5, 0.462], ["N", 0.0, 0.8333, 0.462], ["N", 1.0, 0.3333, 0.462], ["Ga", 0.1667, 0.6667, 0.4213], ["Ga", 0.3333, 1.0, 0.4213], ["Ga", 0.1667, 0.1667, 0.4213], ["Ga", 0.3333, 0.5, 0.4213], ["Ga", 0.5, 0.8333, 0.4213], ["Ga", 0.5, 0.3333, 0.4213], ["Ga", 0.6667, 0.6667, 0.4213], ["Ga", 0.8333, 1.0, 0.4213], ["Ga", 0.6667, 0.1667, 0.4213], ["Ga", 0.8333, 0.5, 0.4213], ["Ga", 0.0, 0.8333, 0.4213], ["Ga", 1.0, 0.3333, 0.4213], ["N", 0.0, 0.5, 0.408], ["N", 0.1667, 0.8333, 0.408], ["N", 0.0, 0.0, 0.408], ["N", 0.1667, 0.3333, 0.408], ["N", 0.3333, 0.6667, 0.408], ["N", 0.3333, 0.1667, 0.408], ["N", 0.5, 0.5, 0.408], ["N", 0.6667, 0.8333, 0.408], ["N", 0.5, 0.0, 0.408], ["N", 0.6667, 0.3333, 0.408], ["N", 0.8333, 0.6667, 0.408], ["N", 0.8333, 0.1667, 0.408], ["Ga", 0.0, 0.5, 0.3673], ["Ga", 0.1667, 0.8333, 0.3673], ["Ga", 0.0, 0.0, 0.3673], ["Ga", 0.1667, 0.3333, 0.3673], ["Ga", 0.3333, 0.6667, 0.3673], ["Ga", 0.3333, 0.1667, 0.3673], ["Ga", 0.5, 0.5, 0.3673], ["Ga", 0.6667, 0.8333, 0.3673], ["Ga", 0.5, 0.0, 0.3673], ["Ga", 0.6667, 0.3333, 0.3673], ["Ga", 0.8333, 0.6667, 0.3673], ["Ga", 0.8333, 0.1667, 0.3673], ["N", 0.1667, 0.6667, 0.354], ["N", 0.3333, 1.0, 0.354], ["N", 0.1667, 0.1667, 0.354], ["N", 0.3333, 0.5, 0.354], ["N", 0.5, 0.8333, 0.354], ["N", 0.5, 0.3333, 0.354], ["N", 0.6667, 0.6667, 0.354], ["N", 0.8333, 1.0, 0.354], ["N", 0.6667, 0.1667, 0.354], ["N", 0.8333, 0.5, 0.354], ["N", 0.0, 0.8333, 0.354], ["N", 1.0, 0.3333, 0.354], ["H", 0.3333, 1.0, 0.3328], ["H", 0.1667, 0.1667, 0.3328], ["H", 0.3333, 0.5, 0.3328], ["H", 0.5, 0.8333, 0.3328], ["H", 0.6667, 0.6667, 0.3328], ["H", 0.6667, 0.1667, 0.3328], ["H", 0.8333, 0.5, 0.3328], ["H", 0.0, 0.8333, 0.3328], ["H", 1.0, 0.3333, 0.3328], ["Ga", 0.0051, 0.4976, 0.9993], ["Ga", 0.1685, 0.8276, 0.0017], ["Ga", 0.0062, 0.9956, 0.001], ["Ga", 0.1728, 0.3344, 0.9998], ["Ga", 0.3376, 0.6663, 0.9989], ["Ga", 0.3437, 0.1653, 0.9992], ["Ga", 0.4993, 0.4933, 0.0011], ["Ga", 0.6744, 0.8347, 0.0009], ["Ga", 0.5054, 0.9955, 0.0011], ["Ga", 0.6705, 0.3287, 0.0001], ["Ga", 0.8345, 0.6633, 0.0022], ["Ga", 0.8407, 0.1667, 0.001], ["N", 0.1697, 0.6624, 0.0134], ["N", 0.3359, 0.9952, 0.0132], ["N", 0.1742, 0.1659, 0.0114], ["N", 0.3346, 0.4996, 0.0137], ["N", 0.5047, 0.8301, 0.0135], ["N", 0.5052, 0.3299, 0.0142], ["N", 0.6685, 0.6644, 0.0138], ["N", 0.8419, 0.0008, 0.0137], ["N", 0.6726, 0.1625, 0.014], ["N", 0.8375, 0.4968, 0.0125], ["N", 0.0026, 0.8297, 0.0148], ["N", 0.0056, 0.3331, 0.0139], ["Ga", 0.1672, 0.6656, 0.0539], ["Ga", 0.3337, 0.9997, 0.054], ["Ga", 0.1683, 0.1673, 0.0534], ["Ga", 0.3333, 0.5003, 0.0539], ["Ga", 0.5001, 0.8325, 0.054], ["Ga", 0.5007, 0.3329, 0.0542], ["Ga", 0.6665, 0.6663, 0.0542], ["Ga", 0.8343, 0.0003, 0.0543], ["Ga", 0.6676, 0.1663, 0.0543], ["Ga", 0.834, 0.499, 0.0538], ["Ga", 0.0003, 0.833, 0.0548], ["Ga", 0.0009, 0.3336, 0.0541], ["N", 0.0, 0.5, 0.0673], ["N", 0.1667, 0.8333, 0.0673], ["N", 0.0, 0.0, 0.0673], ["N", 0.1667, 0.3333, 0.0673], ["N", 0.3333, 0.6667, 0.0673], ["N", 0.3333, 0.1667, 0.0673], ["N", 0.5, 0.5, 0.0673], ["N", 0.6667, 0.8333, 0.0673], ["N", 0.5, 0.0, 0.0673], ["N", 0.6667, 0.3333, 0.0673], ["N", 0.8333, 0.6667, 0.0673], ["N", 0.8333, 0.1667, 0.0673], ["Ga", 0.0, 0.5, 0.108], ["Ga", 0.1667, 0.8333, 0.108], ["Ga", 0.0, 0.0, 0.108], ["Ga", 0.1667, 0.3333, 0.108], ["Ga", 0.3333, 0.6667, 0.108], ["Ga", 0.3333, 0.1667, 0.108], ["Ga", 0.5, 0.5, 0.108], ["Ga", 0.6667, 0.8333, 0.108], ["Ga", 0.5, 0.0, 0.108], ["Ga", 0.6667, 0.3333, 0.108], ["Ga", 0.8333, 0.6667, 0.108], ["Ga", 0.8333, 0.1667, 0.108], ["N", 0.1667, 0.6667, 0.1213], ["N", 0.3333, 1.0, 0.1213], ["N", 0.1667, 0.1667, 0.1213], ["N", 0.3333, 0.5, 0.1213], ["N", 0.5, 0.8333, 0.1213], ["N", 0.5, 0.3333, 0.1213], ["N", 0.6667, 0.6667, 0.1213], ["N", 0.8333, 1.0, 0.1213], ["N", 0.6667, 0.1667, 0.1213], ["N", 0.8333, 0.5, 0.1213], ["N", 0.0, 0.8333, 0.1213], ["N", 1.0, 0.3333, 0.1213], ["Ga", 0.1667, 0.6667, 0.162], ["Ga", 0.3333, 1.0, 0.162], ["Ga", 0.1667, 0.1667, 0.162], ["Ga", 0.3333, 0.5, 0.162], ["Ga", 0.5, 0.8333, 0.162], ["Ga", 0.5, 0.3333, 0.162], ["Ga", 0.6667, 0.6667, 0.162], ["Ga", 0.8333, 1.0, 0.162], ["Ga", 0.6667, 0.1667, 0.162], ["Ga", 0.8333, 0.5, 0.162], ["Ga", 0.0, 0.8333, 0.162], ["Ga", 1.0, 0.3333, 0.162], ["N", 0.0, 0.5, 0.1753], ["N", 0.1667, 0.8333, 0.1753], ["N", 0.0, 0.0, 0.1753], ["N", 0.1667, 0.3333, 0.1753], ["N", 0.3333, 0.6667, 0.1753], ["N", 0.3333, 0.1667, 0.1753], ["N", 0.5, 0.5, 0.1753], ["N", 0.6667, 0.8333, 0.1753], ["N", 0.5, 0.0, 0.1753], ["N", 0.6667, 0.3333, 0.1753], ["N", 0.8333, 0.6667, 0.1753], ["N", 0.8333, 0.1667, 0.1753], ["Ga", 0.0, 0.5, 0.216], ["Ga", 0.1667, 0.8333, 0.216], ["Ga", 0.0, 0.0, 0.216], ["Ga", 0.1667, 0.3333, 0.216], ["Ga", 0.3333, 0.6667, 0.216], ["Ga", 0.3333, 0.1667, 0.216], ["Ga", 0.5, 0.5, 0.216], ["Ga", 0.6667, 0.8333, 0.216], ["Ga", 0.5, 0.0, 0.216], ["Ga", 0.6667, 0.3333, 0.216], ["Ga", 0.8333, 0.6667, 0.216], ["Ga", 0.8333, 0.1667, 0.216], ["N", 0.1667, 0.6667, 0.2293], ["N", 0.3333, 1.0, 0.2293], ["N", 0.1667, 0.1667, 0.2293], ["N", 0.3333, 0.5, 0.2293], ["N", 0.5, 0.8333, 0.2293], ["N", 0.5, 0.3333, 0.2293], ["N", 0.6667, 0.6667, 0.2293], ["N", 0.8333, 1.0, 0.2293], ["N", 0.6667, 0.1667, 0.2293], ["N", 0.8333, 0.5, 0.2293], ["N", 0.0, 0.8333, 0.2293], ["N", 1.0, 0.3333, 0.2293], ["H", 0.3333, 1.0, 0.2505], ["H", 0.1667, 0.1667, 0.2505], ["H", 0.3333, 0.5, 0.2505], ["H", 0.5, 0.8333, 0.2505], ["H", 0.6667, 0.6667, 0.2505], ["H", 0.6667, 0.1667, 0.2505], ["H", 0.8333, 0.5, 0.2505], ["H", 0.0, 0.8333, 0.2505], ["H", 1.0, 0.3333, 0.2505], ["O", 0.5358, 0.2133, 0.7325], ["O", 0.5071, 0.1503, 0.918], ["Mg", 0.6936, 0.1905, 0.7469], ["Mg", 0.5204, 0.5471, 0.6931], ["Mg", 0.6399, 0.4243, 0.6489], ["O", 0.2046, 0.0566, 0.9094], ["O", 0.9726, 0.1319, 0.7197], ["O", 0.359, 0.5594, 0.6793], ["O", 0.5862, 0.9163, 0.9061], ["O", 0.5337, 0.5335, 0.624], ["Si", 0.5726, 0.6693, 0.7751], ["O", 0.3638, 0.6827, 0.6214], ["Si", 0.2763, 0.9606, 0.7897], ["O", 0.4282, 0.4904, 0.8534], ["O", 0.9995, 0.7947, 0.9188], ["O", 0.4371, 0.9959, 0.6207], ["O", 0.3001, 0.7673, 0.6745], ["O", 0.309, 0.0158, 0.8212], ["O", 0.5347, 0.5663, 0.8013], ["O", 0.28, 0.1897, 0.7252], ["O", 0.6879, 0.0784, 0.8138], ["Si", 0.6789, 0.6799, 0.6337], ["O", 0.3063, 0.0327, 0.6649], ["O", 0.846, 0.653, 0.771], ["O", 0.3205, 0.1006, 0.7705], ["Mg", 0.6325, 0.14, 0.6366], ["Mg", 0.2122, 0.8694, 0.6893], ["O", 0.1679, 0.3511, 0.9603], ["O", 0.406, 0.3799, 0.9008], ["Si", 0.7753, 0.6664, 0.7423], ["Mg", 0.1562, 0.0219, 0.84], ["O", 0.1966, 0.352, 0.6208], ["Mg", 0.4028, 0.6251, 0.8216], ["O", 0.1312, 0.3734, 0.7508], ["O", 0.3153, 0.2148, 0.8534], ["Si", 0.1448, 0.8991, 0.9003], ["Si", 0.7076, 0.9085, 0.8886], ["O", 0.9676, 0.3029, 0.8204], ["Mg", 0.4482, 0.842, 0.6463], ["O", 0.6639, 0.289, 0.9631], ["O", 0.841, 0.8194, 0.7282], ["Mg", 0.1206, 0.1904, 0.7486], ["Mg", 0.5574, 0.9067, 0.7876], ["O", 0.6246, 0.9896, 0.6569], ["Mg", 0.1931, 0.6811, 0.9356], ["O", 0.009, 0.742, 0.6793], ["O", 0.3877, 0.161, 0.9621], ["Si", 0.993, 0.8099, 0.9519], ["Mg", 0.7696, 0.3131, 0.8157], ["O", 0.8554, 0.9671, 0.9045], ["Mg", 0.8948, 0.0987, 0.8156], ["O", 0.833, 0.3479, 0.7218], ["O", 0.2542, 0.8415, 0.9068], ["Mg", 0.8691, 0.802, 0.6876], ["O", 0.9482, 0.5218, 0.8234], ["Mg", 0.4543, 0.9796, 0.8966], ["O", 0.0396, 0.4572, 0.8685], ["Mg", 0.7979, 0.0075, 0.6414], ["O", 0.1037, 0.5261, 0.6954], ["Mg", 0.9998, 0.3669, 0.7793], ["O", 0.9619, 0.0732, 0.7762], ["Mg", 0.9008, 0.875, 0.8671], ["O", 0.1047, 0.863, 0.79], ["Si", 0.2721, 0.6324, 0.6929], ["O", 0.9984, 0.5242, 0.6235], ["Mg", 0.3378, 0.5161, 0.6385], ["Si", 0.2998, 0.0059, 0.6319], ["O", 0.3428, 0.6853, 0.9607], ["O", 0.4906, 0.4912, 0.964], ["O", 0.6834, 0.6691, 0.6674], ["O", 0.9599, 0.9694, 0.8302], ["Mg", 0.5257, 0.8233, 0.9423], ["O", 0.2937, 0.1386, 0.6187], ["Mg", 0.5421, 0.4444, 0.8266], ["Mg", 0.4592, 0.158, 0.842], ["O", 0.5276, 0.6616, 0.9231], ["O", 0.6145, 0.3269, 0.8303], ["O", 0.5138, 0.8266, 0.8285], ["Mg", 0.0157, 0.6617, 0.7936], ["Si", 0.9895, 0.1281, 0.6858], ["O", 0.6202, 0.2959, 0.6208], ["Mg", 0.9332, 0.5462, 0.6949], ["O", 0.5171, 0.0048, 0.962], ["O", 0.2045, 0.5443, 0.8219], ["Si", 0.6049, 0.9825, 0.8409], ["O", 0.0155, 0.4737, 0.9606], ["Mg", 0.1408, 0.1696, 0.6344], ["O", 0.1637, 0.8574, 0.6215], ["Mg", 0.531, 0.5938, 0.8877], ["Si", 0.0493, 0.4633, 0.8343], ["Mg", 0.3261, 0.205, 0.6853], ["O", 0.7859, 0.5572, 0.7207], ["O", 0.0015, 0.9574, 0.9621], ["O", 0.6331, 0.9916, 0.7489], ["O", 0.6026, 0.6069, 0.7457], ["Si", 0.0164, 0.3332, 0.9496], ["O", 0.84, 0.6836, 0.9628], ["Si", 0.3668, 0.1195, 0.7377], ["Mg", 0.6653, 0.3526, 0.7038], ["O", 0.8196, 0.1866, 0.6217], ["Mg", 0.6539, 0.6552, 0.9494], ["O", 0.4368, 0.6901, 0.7747], ["O", 0.7907, 0.4151, 0.6687], ["O", 0.7372, 0.0055, 0.8605], ["Mg", 0.9995, 0.6881, 0.6394], ["O", 0.3683, 0.8941, 0.7782], ["O", 0.0588, 0.5644, 0.7658], ["O", 0.1206, 0.7894, 0.9639], ["Mg", 0.0046, 0.3396, 0.7149], ["O", 0.6812, 0.816, 0.6209], ["O", 0.0802, 0.8786, 0.8692], ["Mg", 0.3526, 0.5178, 0.9405], ["O", 0.3343, 0.691, 0.7237], ["O", 0.9551, 0.247, 0.6752], ["O", 0.7999, 0.3162, 0.7765], ["Mg", 0.3636, 0.213, 0.9225], ["Mg", 0.8634, 0.4799, 0.7529], ["O", 0.6944, 0.8501, 0.9627], ["O", 0.7124, 0.8219, 0.7801], ["O", 0.9709, 0.023, 0.6202], ["Mg", 0.9171, 0.3558, 0.6476], ["Mg", 0.8106, 0.975, 0.7465], ["O", 0.5156, 0.0349, 0.8588], ["O", 0.171, 0.3248, 0.8769], ["Si", 0.528, 0.1523, 0.951], ["O", 0.692, 0.7635, 0.8748], ["O", 0.5136, 0.3726, 0.6822], ["O", 0.8839, 0.9729, 0.6747], ["Mg", 0.2411, 0.5813, 0.757], ["O", 0.9938, 0.3096, 0.9163], ["O", 0.1471, 0.1759, 0.6746], ["Mg", 0.932, 0.8893, 0.7909], ["Si", 0.1094, 0.4132, 0.893], ["O", 0.2212, 0.5406, 0.9121], ["O", 0.3171, 0.9666, 0.7232], ["Mg", 0.8662, 0.0059, 0.9435], ["Mg", 0.4275, 0.8828, 0.7383], ["O", 0.8941, 0.1814, 0.9627], ["Si", 0.3236, 0.3432, 0.8709], ["O", 0.8111, 0.6613, 0.6223]]}, "structure_after_r2scan": {"lattice_angstrom": [[9.567, 5.524, 0.0], [-9.567, 5.524, 0.0], [0.0, 0.0, 48.105]], "sites_fractional": [["Ga", 0.9992, 0.5032, 0.5858], ["Ga", 0.1623, 0.8356, 0.5819], ["Ga", 0.9916, 0.0043, 0.5837], ["Ga", 0.1677, 0.3397, 0.5834], ["Ga", 0.334, 0.6716, 0.5846], ["Ga", 0.327, 0.17, 0.5806], ["Ga", 0.4994, 0.504, 0.583], ["Ga", 0.6654, 0.836, 0.5822], ["Ga", 0.4907, 0.0017, 0.5814], ["Ga", 0.6595, 0.331, 0.5845], ["Ga", 0.8298, 0.6661, 0.5821], ["Ga", 0.8318, 0.1725, 0.5841], ["N", 0.1659, 0.6699, 0.5707], ["N", 0.3268, 0.0019, 0.5683], ["N", 0.1608, 0.1696, 0.569], ["N", 0.3356, 0.5064, 0.5699], ["N", 0.4994, 0.8387, 0.5702], ["N", 0.4959, 0.337, 0.57], ["N", 0.665, 0.6686, 0.5694], ["N", 0.8263, 0.0038, 0.5693], ["N", 0.6607, 0.1665, 0.5699], ["N", 0.8292, 0.4987, 0.5708], ["N", 0.9949, 0.8354, 0.5704], ["N", 0.9997, 0.3386, 0.5706], ["Ga", 0.1664, 0.6662, 0.5299], ["Ga", 0.3325, 0.0, 0.5283], ["Ga", 0.1652, 0.1672, 0.5291], ["Ga", 0.3336, 0.5007, 0.5295], ["Ga", 0.4998, 0.8337, 0.5295], ["Ga", 0.5002, 0.3343, 0.5293], ["Ga", 0.6664, 0.6667, 0.529], ["Ga", 0.8325, 0.001, 0.5293], ["Ga", 0.6665, 0.1668, 0.5296], ["Ga", 0.8332, 0.4993, 0.53], ["Ga", 0.9993, 0.8341, 0.5295], ["Ga", 0.0001, 0.3342, 0.53], ["N", 0.0, 0.5, 0.516], ["N", 0.1667, 0.8333, 0.516], ["N", 0.0, 0.0, 0.516], ["N", 0.1667, 0.3333, 0.516], ["N", 0.3333, 0.6667, 0.516], ["N", 0.3333, 0.1667, 0.516], ["N", 0.5, 0.5, 0.516], ["N", 0.6667, 0.8333, 0.516], ["N", 0.5, 0.0, 0.516], ["N", 0.6667, 0.3333, 0.516], ["N", 0.8333, 0.6667, 0.516], ["N", 0.8333, 0.1667, 0.516], ["Ga", 0.0, 0.5, 0.4753], ["Ga", 0.1667, 0.8333, 0.4753], ["Ga", 0.0, 0.0, 0.4753], ["Ga", 0.1667, 0.3333, 0.4753], ["Ga", 0.3333, 0.6667, 0.4753], ["Ga", 0.3333, 0.1667, 0.4753], ["Ga", 0.5, 0.5, 0.4753], ["Ga", 0.6667, 0.8333, 0.4753], ["Ga", 0.5, 0.0, 0.4753], ["Ga", 0.6667, 0.3333, 0.4753], ["Ga", 0.8333, 0.6667, 0.4753], ["Ga", 0.8333, 0.1667, 0.4753], ["N", 0.1667, 0.6667, 0.462], ["N", 0.3333, 1.0, 0.462], ["N", 0.1667, 0.1667, 0.462], ["N", 0.3333, 0.5, 0.462], ["N", 0.5, 0.8333, 0.462], ["N", 0.5, 0.3333, 0.462], ["N", 0.6667, 0.6667, 0.462], ["N", 0.8333, 1.0, 0.462], ["N", 0.6667, 0.1667, 0.462], ["N", 0.8333, 0.5, 0.462], ["N", 0.0, 0.8333, 0.462], ["N", 1.0, 0.3333, 0.462], ["Ga", 0.1667, 0.6667, 0.4213], ["Ga", 0.3333, 1.0, 0.4213], ["Ga", 0.1667, 0.1667, 0.4213], ["Ga", 0.3333, 0.5, 0.4213], ["Ga", 0.5, 0.8333, 0.4213], ["Ga", 0.5, 0.3333, 0.4213], ["Ga", 0.6667, 0.6667, 0.4213], ["Ga", 0.8333, 1.0, 0.4213], ["Ga", 0.6667, 0.1667, 0.4213], ["Ga", 0.8333, 0.5, 0.4213], ["Ga", 0.0, 0.8333, 0.4213], ["Ga", 1.0, 0.3333, 0.4213], ["N", 0.0, 0.5, 0.408], ["N", 0.1667, 0.8333, 0.408], ["N", 0.0, 0.0, 0.408], ["N", 0.1667, 0.3333, 0.408], ["N", 0.3333, 0.6667, 0.408], ["N", 0.3333, 0.1667, 0.408], ["N", 0.5, 0.5, 0.408], ["N", 0.6667, 0.8333, 0.408], ["N", 0.5, 0.0, 0.408], ["N", 0.6667, 0.3333, 0.408], ["N", 0.8333, 0.6667, 0.408], ["N", 0.8333, 0.1667, 0.408], ["Ga", 0.0, 0.5, 0.3673], ["Ga", 0.1667, 0.8333, 0.3673], ["Ga", 0.0, 0.0, 0.3673], ["Ga", 0.1667, 0.3333, 0.3673], ["Ga", 0.3333, 0.6667, 0.3673], ["Ga", 0.3333, 0.1667, 0.3673], ["Ga", 0.5, 0.5, 0.3673], ["Ga", 0.6667, 0.8333, 0.3673], ["Ga", 0.5, 0.0, 0.3673], ["Ga", 0.6667, 0.3333, 0.3673], ["Ga", 0.8333, 0.6667, 0.3673], ["Ga", 0.8333, 0.1667, 0.3673], ["N", 0.1667, 0.6667, 0.354], ["N", 0.3333, 1.0, 0.354], ["N", 0.1667, 0.1667, 0.354], ["N", 0.3333, 0.5, 0.354], ["N", 0.5, 0.8333, 0.354], ["N", 0.5, 0.3333, 0.354], ["N", 0.6667, 0.6667, 0.354], ["N", 0.8333, 1.0, 0.354], ["N", 0.6667, 0.1667, 0.354], ["N", 0.8333, 0.5, 0.354], ["N", 0.0, 0.8333, 0.354], ["N", 1.0, 0.3333, 0.354], ["H", 0.3333, 1.0, 0.3328], ["H", 0.1667, 0.1667, 0.3328], ["H", 0.3333, 0.5, 0.3328], ["H", 0.5, 0.8333, 0.3328], ["H", 0.6667, 0.6667, 0.3328], ["H", 0.6667, 0.1667, 0.3328], ["H", 0.8333, 0.5, 0.3328], ["H", 0.0, 0.8333, 0.3328], ["H", 1.0, 0.3333, 0.3328], ["Ga", 0.0042, 0.4975, 0.9989], ["Ga", 0.1675, 0.8275, 0.0013], ["Ga", 0.005, 0.9951, 0.0008], ["Ga", 0.1719, 0.3343, 0.9994], ["Ga", 0.3361, 0.6656, 0.9985], ["Ga", 0.3428, 0.1654, 0.9993], ["Ga", 0.4982, 0.4928, 0.0007], ["Ga", 0.6732, 0.835, 0.0008], ["Ga", 0.5043, 0.9955, 0.0007], ["Ga", 0.6693, 0.328, 0.9996], ["Ga", 0.8333, 0.6629, 0.0021], ["Ga", 0.8403, 0.167, 0.0008], ["N", 0.1688, 0.6623, 0.0132], ["N", 0.3351, 0.995, 0.0131], ["N", 0.1732, 0.1658, 0.0114], ["N", 0.3338, 0.4992, 0.0134], ["N", 0.5033, 0.8301, 0.0133], ["N", 0.5048, 0.33, 0.0141], ["N", 0.6675, 0.6644, 0.0137], ["N", 0.8413, 0.001, 0.0136], ["N", 0.6719, 0.1623, 0.0138], ["N", 0.8365, 0.4962, 0.0123], ["N", 0.002, 0.8295, 0.0147], ["N", 0.0053, 0.3333, 0.0137], ["Ga", 0.1671, 0.6655, 0.0537], ["Ga", 0.3336, 0.9996, 0.0538], ["Ga", 0.1681, 0.1673, 0.0533], ["Ga", 0.3331, 0.5003, 0.0537], ["Ga", 0.4999, 0.8325, 0.0538], ["Ga", 0.5008, 0.333, 0.054], ["Ga", 0.6663, 0.6663, 0.054], ["Ga", 0.8342, 0.0004, 0.0541], ["Ga", 0.6674, 0.1661, 0.054], ["Ga", 0.8339, 0.4989, 0.0536], ["Ga", 0.0003, 0.833, 0.0547], ["Ga", 0.001, 0.3337, 0.0539], ["N", 0.0, 0.5, 0.0673], ["N", 0.1667, 0.8333, 0.0673], ["N", 0.0, 0.0, 0.0673], ["N", 0.1667, 0.3333, 0.0673], ["N", 0.3333, 0.6667, 0.0673], ["N", 0.3333, 0.1667, 0.0673], ["N", 0.5, 0.5, 0.0673], ["N", 0.6667, 0.8333, 0.0673], ["N", 0.5, 0.0, 0.0673], ["N", 0.6667, 0.3333, 0.0673], ["N", 0.8333, 0.6667, 0.0673], ["N", 0.8333, 0.1667, 0.0673], ["Ga", 0.0, 0.5, 0.108], ["Ga", 0.1667, 0.8333, 0.108], ["Ga", 0.0, 0.0, 0.108], ["Ga", 0.1667, 0.3333, 0.108], ["Ga", 0.3333, 0.6667, 0.108], ["Ga", 0.3333, 0.1667, 0.108], ["Ga", 0.5, 0.5, 0.108], ["Ga", 0.6667, 0.8333, 0.108], ["Ga", 0.5, 0.0, 0.108], ["Ga", 0.6667, 0.3333, 0.108], ["Ga", 0.8333, 0.6667, 0.108], ["Ga", 0.8333, 0.1667, 0.108], ["N", 0.1667, 0.6667, 0.1213], ["N", 0.3333, 1.0, 0.1213], ["N", 0.1667, 0.1667, 0.1213], ["N", 0.3333, 0.5, 0.1213], ["N", 0.5, 0.8333, 0.1213], ["N", 0.5, 0.3333, 0.1213], ["N", 0.6667, 0.6667, 0.1213], ["N", 0.8333, 1.0, 0.1213], ["N", 0.6667, 0.1667, 0.1213], ["N", 0.8333, 0.5, 0.1213], ["N", 0.0, 0.8333, 0.1213], ["N", 1.0, 0.3333, 0.1213], ["Ga", 0.1667, 0.6667, 0.162], ["Ga", 0.3333, 1.0, 0.162], ["Ga", 0.1667, 0.1667, 0.162], ["Ga", 0.3333, 0.5, 0.162], ["Ga", 0.5, 0.8333, 0.162], ["Ga", 0.5, 0.3333, 0.162], ["Ga", 0.6667, 0.6667, 0.162], ["Ga", 0.8333, 1.0, 0.162], ["Ga", 0.6667, 0.1667, 0.162], ["Ga", 0.8333, 0.5, 0.162], ["Ga", 0.0, 0.8333, 0.162], ["Ga", 1.0, 0.3333, 0.162], ["N", 0.0, 0.5, 0.1753], ["N", 0.1667, 0.8333, 0.1753], ["N", 0.0, 0.0, 0.1753], ["N", 0.1667, 0.3333, 0.1753], ["N", 0.3333, 0.6667, 0.1753], ["N", 0.3333, 0.1667, 0.1753], ["N", 0.5, 0.5, 0.1753], ["N", 0.6667, 0.8333, 0.1753], ["N", 0.5, 0.0, 0.1753], ["N", 0.6667, 0.3333, 0.1753], ["N", 0.8333, 0.6667, 0.1753], ["N", 0.8333, 0.1667, 0.1753], ["Ga", 0.0, 0.5, 0.216], ["Ga", 0.1667, 0.8333, 0.216], ["Ga", 0.0, 0.0, 0.216], ["Ga", 0.1667, 0.3333, 0.216], ["Ga", 0.3333, 0.6667, 0.216], ["Ga", 0.3333, 0.1667, 0.216], ["Ga", 0.5, 0.5, 0.216], ["Ga", 0.6667, 0.8333, 0.216], ["Ga", 0.5, 0.0, 0.216], ["Ga", 0.6667, 0.3333, 0.216], ["Ga", 0.8333, 0.6667, 0.216], ["Ga", 0.8333, 0.1667, 0.216], ["N", 0.1667, 0.6667, 0.2293], ["N", 0.3333, 1.0, 0.2293], ["N", 0.1667, 0.1667, 0.2293], ["N", 0.3333, 0.5, 0.2293], ["N", 0.5, 0.8333, 0.2293], ["N", 0.5, 0.3333, 0.2293], ["N", 0.6667, 0.6667, 0.2293], ["N", 0.8333, 1.0, 0.2293], ["N", 0.6667, 0.1667, 0.2293], ["N", 0.8333, 0.5, 0.2293], ["N", 0.0, 0.8333, 0.2293], ["N", 1.0, 0.3333, 0.2293], ["H", 0.3333, 1.0, 0.2505], ["H", 0.1667, 0.1667, 0.2505], ["H", 0.3333, 0.5, 0.2505], ["H", 0.5, 0.8333, 0.2505], ["H", 0.6667, 0.6667, 0.2505], ["H", 0.6667, 0.1667, 0.2505], ["H", 0.8333, 0.5, 0.2505], ["H", 0.0, 0.8333, 0.2505], ["H", 1.0, 0.3333, 0.2505], ["O", 0.5351, 0.2116, 0.7326], ["O", 0.5007, 0.1493, 0.9178], ["Mg", 0.693, 0.1876, 0.7466], ["Mg", 0.5231, 0.5457, 0.694], ["Mg", 0.6423, 0.4257, 0.6492], ["O", 0.1949, 0.0503, 0.9107], ["O", 0.9735, 0.1298, 0.7197], ["O", 0.3633, 0.5612, 0.6796], ["O", 0.5801, 0.9153, 0.9061], ["O", 0.5362, 0.5352, 0.6236], ["Si", 0.5726, 0.67, 0.7753], ["O", 0.3686, 0.6829, 0.6213], ["Si", 0.2734, 0.9607, 0.7899], ["O", 0.4265, 0.4863, 0.854], ["O", 0.9914, 0.7896, 0.9188], ["O", 0.4385, 0.9961, 0.6207], ["O", 0.299, 0.7646, 0.6742], ["O", 0.3044, 0.0171, 0.8213], ["O", 0.5338, 0.5672, 0.8016], ["O", 0.281, 0.1904, 0.7253], ["O", 0.6845, 0.0787, 0.8141], ["Si", 0.6813, 0.6808, 0.6339], ["O", 0.3072, 0.0305, 0.665], ["O", 0.8427, 0.6457, 0.7707], ["O", 0.3186, 0.1007, 0.7706], ["Mg", 0.6332, 0.1423, 0.6378], ["Mg", 0.2126, 0.867, 0.6898], ["O", 0.166, 0.3498, 0.9601], ["O", 0.3927, 0.3812, 0.9029], ["Si", 0.7733, 0.6635, 0.7424], ["Mg", 0.1543, 0.024, 0.8409], ["O", 0.2013, 0.3532, 0.6206], ["Mg", 0.4009, 0.6264, 0.8214], ["O", 0.1317, 0.3729, 0.7503], ["O", 0.3146, 0.2119, 0.8559], ["Si", 0.1371, 0.8945, 0.9005], ["Si", 0.702, 0.9079, 0.8887], ["O", 0.9659, 0.303, 0.8205], ["Mg", 0.4496, 0.8408, 0.6467], ["O", 0.6608, 0.2873, 0.9627], ["O", 0.8409, 0.8173, 0.7286], ["Mg", 0.1216, 0.1907, 0.7488], ["Mg", 0.5549, 0.9075, 0.7878], ["O", 0.6255, 0.9894, 0.6572], ["Mg", 0.1896, 0.6772, 0.9352], ["O", 0.0102, 0.7395, 0.6796], ["O", 0.3847, 0.1602, 0.9622], ["Si", 0.9892, 0.8083, 0.9518], ["Mg", 0.7662, 0.3102, 0.8153], ["O", 0.8495, 0.9651, 0.9047], ["Mg", 0.8923, 0.0999, 0.8157], ["O", 0.8337, 0.3477, 0.7213], ["O", 0.2471, 0.8376, 0.9068], ["Mg", 0.8704, 0.7986, 0.6883], ["O", 0.9462, 0.5212, 0.823], ["Mg", 0.4475, 0.9776, 0.8964], ["O", 0.0339, 0.4564, 0.8686], ["Mg", 0.8003, 0.0102, 0.6423], ["O", 0.1042, 0.5214, 0.6943], ["Mg", 0.9994, 0.364, 0.7792], ["O", 0.9614, 0.0758, 0.7763], ["Mg", 0.8963, 0.878, 0.8672], ["O", 0.1018, 0.8624, 0.7895], ["Si", 0.2722, 0.6309, 0.6929], ["O", 0.0004, 0.5237, 0.6233], ["Mg", 0.3406, 0.5165, 0.6391], ["Si", 0.3004, 0.0046, 0.6322], ["O", 0.3398, 0.6822, 0.9604], ["O", 0.4898, 0.4903, 0.9637], ["O", 0.6845, 0.6666, 0.6674], ["O", 0.9593, 0.9733, 0.8306], ["Mg", 0.5219, 0.8224, 0.9422], ["O", 0.2927, 0.136, 0.6187], ["Mg", 0.5433, 0.4463, 0.8268], ["Mg", 0.4567, 0.1578, 0.842], ["O", 0.5263, 0.6628, 0.923], ["O", 0.6116, 0.3252, 0.8298], ["O", 0.5118, 0.8269, 0.8286], ["Mg", 0.0145, 0.6607, 0.7931], ["Si", 0.9913, 0.1248, 0.686], ["O", 0.6189, 0.296, 0.6209], ["Mg", 0.9335, 0.5427, 0.6953], ["O", 0.5135, 0.0038, 0.9617], ["O", 0.2027, 0.5429, 0.8223], ["Si", 0.6015, 0.9825, 0.8412], ["O", 0.0139, 0.4727, 0.9603], ["Mg", 0.1424, 0.1706, 0.6348], ["O", 0.1648, 0.8562, 0.6215], ["Mg", 0.5263, 0.5956, 0.8876], ["Si", 0.0466, 0.4631, 0.8342], ["Mg", 0.3281, 0.2039, 0.6857], ["O", 0.7824, 0.5558, 0.7202], ["O", 0.9971, 0.9553, 0.9621], ["O", 0.6309, 0.9885, 0.7489], ["O", 0.6008, 0.6062, 0.7457], ["Si", 0.015, 0.3324, 0.9492], ["O", 0.8366, 0.6823, 0.9629], ["Si", 0.3662, 0.1191, 0.7381], ["Mg", 0.6649, 0.3503, 0.7038], ["O", 0.8178, 0.1873, 0.6216], ["Mg", 0.6519, 0.6559, 0.9491], ["O", 0.4375, 0.6919, 0.7746], ["O", 0.7922, 0.4136, 0.6683], ["O", 0.7334, 0.0067, 0.861], ["Mg", 0.0018, 0.6863, 0.64], ["O", 0.3658, 0.8943, 0.7786], ["O", 0.0571, 0.5618, 0.7655], ["O", 0.1172, 0.7883, 0.9637], ["Mg", 0.0044, 0.3367, 0.7148], ["O", 0.6845, 0.8176, 0.6211], ["O", 0.0743, 0.8772, 0.8695], ["Mg", 0.351, 0.5116, 0.9391], ["O", 0.3308, 0.6905, 0.7237], ["O", 0.9556, 0.2414, 0.6745], ["O", 0.7994, 0.3122, 0.7762], ["Mg", 0.3551, 0.209, 0.9228], ["Mg", 0.861, 0.4765, 0.753], ["O", 0.6915, 0.8501, 0.9627], ["O", 0.7141, 0.821, 0.7801], ["O", 0.972, 0.0289, 0.6198], ["Mg", 0.9204, 0.3557, 0.6478], ["Mg", 0.8094, 0.9738, 0.7467], ["O", 0.5108, 0.0337, 0.8589], ["O", 0.1654, 0.3233, 0.8759], ["Si", 0.5238, 0.1511, 0.9506], ["O", 0.6866, 0.764, 0.8744], ["O", 0.5146, 0.3716, 0.6821], ["O", 0.8871, 0.9694, 0.6747], ["Mg", 0.2401, 0.5801, 0.7571], ["O", 0.9918, 0.3076, 0.9161], ["O", 0.1491, 0.174, 0.6747], ["Mg", 0.933, 0.894, 0.7915], ["Si", 0.1055, 0.4118, 0.8925], ["O", 0.2187, 0.5384, 0.9116], ["O", 0.3159, 0.9664, 0.7235], ["Mg", 0.8631, 0.0056, 0.9434], ["Mg", 0.4259, 0.8817, 0.7387], ["O", 0.8923, 0.1816, 0.9626], ["Si", 0.3194, 0.3421, 0.8718], ["O", 0.8135, 0.6625, 0.6223]]}, "definitions": "The barrier for holes is the channel's valence edge less the insulator's, and that for electrons is the insulator's conduction edge less the channel's. By our own rule, the glass's valence edge passes over one filled level for every 20 anions, which in oxides usually puts it 0.2 to 0.7 eV under the highest, and with nitrogen can put it further. Its conduction edge passes over up to as many empty levels that are spread over fewer than ten atoms.", "run_times": ["r²SCAN and HSE06 on the channel's crystal (4 atoms): 11 s on 16 vCPUs (Intel Xeon).", "melt, quench and vibrations of the glass with PET-MAD, 6 runs (124 atoms): 2,793 to 3,827 s each on 4 vCPUs (AMD EPYC).", "r²SCAN relaxation of the glass in the DFT code, 6 runs (124 atoms): 147 to 289 s each on 16 vCPUs (AMD EPYC, Intel Xeon).", "levels of the glass in the DFT code, once with HSE06 and twice with dielectric-dependent PBE0, 6 runs (124 atoms): 283 to 440 s each on 16 vCPUs (AMD EPYC, Intel Xeon).", "melt and quench of the insulator on the channel with PET-MAD, 10 runs (308 atoms): 787 to 2,483 s each on 16 vCPUs (AMD EPYC, Intel Xeon).", "r²SCAN relaxation of the stack in the DFT code, 10 runs (398 atoms): 310 to 1,416 s each on 16 vCPUs (AMD EPYC, Intel Xeon)."]}